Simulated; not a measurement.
{"formula": "VNiP", "space_group": "Pnma", "property": "dilute substitutional solute", "of": {"solute": "Si"}, "method": {"name": "r²SCAN supercell, relaxed in a fixed cell and corrected for its strain", "program": "dft", "known_error": "In pure non-magnetic metals, plain r²SCAN missed 22 measured heats of solution by 0.13 eV on average and up to 0.5, 32 changes of volume by 0.6 Å³ and up to 3.8, with transition metals' the worst, and 18 bindings with a vacancy by 0.07 eV and up to 0.2, and all three heats at saturation were 0.3 to 0.7 eV too high; no compound was checked; no magnet was checked in this functional."}, "notes": ["One atom of Si took the place of one of P or Ni or V in an antiferromagnetic supercell of 96 atoms that repeats every 9.6 Å, and the atoms were relaxed in the fixed cell. Each of three unlike sites was calculated."], "caution": "The crystal's structure or ground state is in some doubt; see the notes after the results.", "values": {"replaces": "P", "heat_of_solution_from_its_element_eV": -1.24, "chemical_potential_of_the_replaced_atom_for_that_heat_from_its_element_eV": -1.81, "heat_of_solution_at_saturation_eV": -0.06, "change_of_volume_Å3_per_solute_atom": 1.1}, "structure": {"cell": {"a": 5.85, "b": 3.515, "c": 6.807}, "sites": [["V", "4c", 0.0273, 0.25, 0.1686], ["Ni", "4c", 0.1437, 0.25, 0.5649], ["P", "4c", 0.2654, 0.25, 0.8748]], "relaxed_in": "r²SCAN", "starting_structure": "a calculated one from the Materials Project"}, "ground_state": {"method": "r²SCAN", "program": "dft", "energy_above_hull_meV_per_atom": 0, "magnetic_order": "antiferromagnetic"}, "notes_on_the_results": {"notes": ["Its heat of solution on P is −1.24 eV, counted from Si (space group Fd-3m), so dissolving it gives off heat. That is for the growth of the host that favours the solute most, with a chemical potential, counted from the element at 0 K, of −1.81 eV for P, in equilibrium with solid V₅Ni₄P₄ (structure by analogy) and solid VNi₃ from the Materials Project. The heat would be 1.84 eV on Ni and 2.04 eV on V, in the growth that favours each. So those differences needn't be site preferences. The Si prefers the site of P to that of Ni by 3.62 eV where the host is grown poorest in P, and the site of P to that of Ni by 1.68 eV where it is poorest in Ni or V. At saturation the heat on P is −0.06 eV, with chemical potentials, counted from the elements at 0 K, of −0.39 eV for Si and −1.03 eV for P, in equilibrium with solid VNiSi from the Materials Project. With little or no cost even then, it may dissolve far beyond the dilute limit, or form a compound that isn't listed.", "With the Si on P, relaxing moves the nearest atoms: 4 Ni by 0.03 Å outwards; 5 V by 0.02 Å outwards on average. The Si stays on the site, and as nearest neighbours has 4 Ni at 2.27 Å and 5 V at 2.47 to 2.57 Å. By the cell's stress and the host's bulk modulus, each atom of Si would swell the crystal by 1.1 Å³, or 9% of a mean atom's volume. The Si itself has next to no moment. The cell has a net moment of 0.13 μB.", "On Ni the Si would change the volume by +1.3 Å³, and has 4 P at 2.36 Å, 6 V at 2.52 to 2.76 Å and 2 Ni at 2.53 Å. On V it would change the volume by +4.1 Å³, and has 5 P at 2.33 to 2.69 Å, 6 Ni at 2.44 to 3.01 Å and 2 V at 2.66 Å.", "No site between the atoms was calculated. Each cell was relaxed again after the Si had been pushed 0.3 Å off its place, so that no symmetry could hold it. That gained no more than 0.02 eV. A lower form may still have been missed. Zero-point motion and the entropy of vibrations are left out.", "The remaining notes are on the crystal's structure and ground state.", "Only some starts reach its moments, and DFT often gives such a metal moments that the real one lacks, so this one's may not be real."]}, "run_times": {"this_property": ["Choice of a supercell: 2 s on 16 vCPUs (AMD EPYC).", "r²SCAN single point (24 atoms, 576 k-points, spin-polarised): 30 s on 16 vCPUs (AMD EPYC 9R45).", "r²SCAN single point, 2 runs (24 atoms, 576 k-points, spin-polarised): 72 s to 2.0 min each on 16 vCPUs (Intel Xeon).", "r²SCAN single point, 3 runs (96 atoms, 144 k-points, spin-polarised): 12 to 17 min each on 32 vCPUs (Intel Xeon), summing to 46 min.", "r²SCAN relaxation in a fixed cell, 9 runs (96 atoms, 16 k-points, spin-polarised): from 4.7 min (4 steps) to 9.7 min (6 steps) on 16 vCPUs, summing to 60 min.", "Together these used 41 vCPU-hours.", "Its runs, timed or not, include those on the perfect crystal, but not any shared ones behind its elements' energies and its competing phases."]}}